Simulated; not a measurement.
{"material": "amorphous SiO₂/largely crystalline HfO₂ with an oxide layer of 50% Ge and 50% Pm", "family": "dipole layers between amorphous silica and largely crystalline hafnia", "design": {"dopant": "Pm", "codopant": "Ge", "share": 50}, "added_cations_1e14_per_cm2": {"Ge": 3.63, "Pm": 3.63}, "method": "Learned potentials made this structure. NEP89 quenched the two films, and PET-MAD relaxed them, and then, with every mass set to 25 u, melted the middle of the stack at 5000 K, held it at 3200 K for 4.5 ps, cooled it to 1400 K in 9 ps and then to 100 K, and relaxed it. r²SCAN in our DFT code at 500 eV (PAW, Γ point, dipole correction) then relaxed it for up to 12 steps, towards 0.12 eV/Å. Atoms tagged 0 stayed where the potentials put them, and those tagged 2 moved as one body. The undoped stacks' and crystalline oxides' values were calculated beforehand in our DFT code, with the same PAW files. A threshold shift is the vacuum step of a blank, which is the same stack with a layer of HfO₂, less this stack's. The learned potential is poor for open 4f shells, so it melted La in place of Pm, and only the DFT relaxation tells the two apart. There Pm is trivalent, with its 4f electrons held in the core, so their levels are left out of the gap.", "check_against_measurements": "This method missed its check: for six elements, differences between mean shifts were 0.32 V off, where 0.25 was allowed and predicting no change gives 0.44. That supports a large change's direction, and not its size. The other quantities are unchecked. No measured shift was compared for Ge. No measured shift was compared for Pm.", "limits": "There is no silicon channel, gate metal or fixed charge, and the layer was put at the interface by hand. The potentials have no explicit long-range electrostatics. PET-MAD's energies favour large dipoles more than r²SCAN's do, so it probably exaggerates differences between layers. The slab's free faces can set its gap. The melt's height is fixed by an assumed volume for each oxide, which the added thickness mostly repeats.", "note": "This is one small glass. Its step scatters from glass to glass by 0.6 to 1.2 V, depending on the layer, so only the mean of many is a prediction. A state's shares are as our DFT code divides it among the atoms, and another division would give other shares.", "caution": "Some of these results are doubtful; see the notes after them.", "zero_of_the_shifts": "The blank only adds HfO₂ to HfO₂, which should shift nothing, yet its vacuum step lies 0.26 ± 0.05 V from that of the stack with no layer, for an unknown cause. So the zero of these shifts is unsure by about that much, and those from the blank were mostly more negative than the measured ones. This layer's mean shift is negative from the blank and positive from the stack with no layer, so the calculation doesn't show which way it moves a threshold.", "threshold_shift_of_all_cells_V": {"mean": -0.233, "standard_error": 0.072, "cells": 126, "mean_from_the_stack_with_no_layer": 0.036}, "r2SCAN": {"vacuum_step_hafnia_less_silica_eV": -0.485, "slab_gap_eV": 3.598, "highest_filled_state_shares": {"O": 0.96, "Si": 0.0, "Hf": 0.04, "Ge": 0.0, "Pm": 0.0}, "lowest_empty_state_shares": {"O": 0.61, "Si": 0.04, "Hf": 0.09, "Ge": 0.18, "Pm": 0.08}, "threshold_shift_V": -1.132, "largest_force_left_eV_per_angstrom": 0.064, "dopants": {"Ge": {"effective_coordination_number": 3.97, "oxygen_bond_angstrom": 1.756, "share_of_its_oxygens_on_Si": 0.4, "share_of_its_oxygens_on_Hf": 0.53}, "Pm": {"effective_coordination_number": 5.33, "oxygen_bond_angstrom": 2.395, "share_of_its_oxygens_on_Si": 0.29, "share_of_its_oxygens_on_Hf": 0.67}}, "Si_O_Si_bridges": 43, "oxygens_on_one_Si": 10, "O_O_bonds": 0}, "structure_from_the_learned_potentials": {"cell_angstrom": [10.5, 10.5, 29.0], "elements": "O O O O Si O Si O O O O O Si O O Si Si Si O Si Si O O O Si O Si O O Si O O O Si O O O O O Si Si O O Si O O O O O Si Si O O O O O O Si Si O Si O O O Si Si O O Si O O Si O O Hf Hf O O O O O O O O O Hf Hf O Hf O Hf Hf Hf Hf O O Hf O Hf O O O O O O O O Hf Hf O Hf Hf Hf O O O Hf O O O O O O Hf O Hf O O O O O O Hf Hf O O O Hf O O O O Hf Hf O Ge Pm O O O Pm O O O O O Ge O Ge O Pm Pm Ge O O O", "tags": "1011000011011110101110010000111011011111000100010111010000001110010100101121121211222112121112222122121112122222112222212112111112122121111222121111111111111111111111", "positions_angstrom": [[3.343, 8.291, 9.898], [8.443, 6.073, 7.641], [6.248, 4.622, 11.429], [5.494, 6.921, 12.473], [9.724, 2.888, 8.123], [2.887, 0.908, 7.827], [4.263, 3.494, 6.795], [10.034, 6.24, 5.631], [0.866, 9.241, 9.914], [0.258, 1.98, 11.744], [4.219, 4.968, 6.128], [9.258, 6.089, 10.385], [3.322, 1.87, 9.093], [5.713, 6.883, 9.811], [1.297, 6.811, 10.49], [7.697, 0.242, 5.652], [3.679, 3.562, 13.616], [8.454, 5.959, 6.008], [6.42, 2.18, 10.054], [1.511, 2.984, 11.431], [5.404, 5.966, 11.153], [3.634, 6.554, 7.99], [2.22, 6.694, 5.825], [8.307, 3.014, 11.58], [1.938, 1.7, 6.741], [7.77, 4.581, 5.418], [6.352, 8.117, 5.912], [4.83, 7.526, 5.768], [7.522, 4.376, 9.29], [5.832, 0.691, 10.341], [0.791, 4.438, 11.357], [3.028, 2.708, 6.039], [8.902, 8.829, 8.865], [8.79, 5.352, 9.021], [8.655, 2.882, 6.935], [9.336, 1.928, 9.405], [5.812, 7.949, 14.816], [3.37, 5.134, 13.64], [2.151, 2.442, 10.051], [9.339, 1.801, 11.021], [7.491, 9.409, 8.295], [9.236, 10.458, 5.209], [0.541, 7.594, 7.726], [1.934, 8.297, 10.747], [6.641, 9.567, 5.18], [3.904, 3.24, 8.387], [10.012, 4.357, 8.757], [6.587, 10.024, 9.518], [6.643, 8.289, 7.495], [4.07, 6.919, 9.475], [7.09, 3.528, 10.575], [1.95, 7.569, 18.031], [7.672, 0.173, 7.286], [2.233, 8.544, 12.289], [0.144, 10.117, 7.494], [0.609, 8.67, 5.325], [5.844, 3.1, 6.624], [0.024, 8.908, 8.574], [0.727, 7.261, 6.126], [7.322, 1.73, 5.1], [0.182, 5.932, 11.222], [2.628, 2.843, 12.583], [3.842, 5.765, 10.684], [1.306, 0.767, 5.568], [0.179, 10.134, 5.863], [6.628, 7.488, 13.526], [0.671, 2.4, 7.541], [10.398, 6.638, 12.656], [3.73, 6.478, 6.392], [7.495, 7.1, 5.366], [4.283, 0.899, 9.97], [7.357, 3.101, 6.006], [2.077, 2.282, 19.892], [7.386, 9.316, 19.246], [7.343, 7.106, 23.472], [0.411, 3.593, 19.733], [4.944, 8.749, 20.226], [8.49, 1.856, 23.9], [3.343, 2.777, 15.066], [8.817, 3.607, 22.087], [9.559, 2.294, 15.675], [10.02, 9.026, 20.181], [3.24, 5.352, 23.897], [0.843, 3.603, 21.894], [0.804, 8.855, 23.852], [1.392, 0.453, 19.943], [8.989, 10.493, 18.926], [8.492, 8.854, 23.9], [5.809, 6.948, 19.753], [6.091, 3.608, 21.887], [0.631, 8.358, 16.425], [9.782, 4.329, 16.57], [9.605, 7.118, 19.277], [7.343, 3.606, 23.473], [3.246, 8.859, 23.896], [6.05, 8.857, 23.841], [4.682, 8.858, 22.367], [0.435, 0.405, 18.147], [9.934, 8.856, 22.378], [3.245, 1.856, 23.896], [5.258, 3.277, 13.464], [3.562, 3.606, 22.079], [4.752, 1.783, 20.257], [3.889, 4.998, 16.645], [0.098, 10.213, 15.374], [3.566, 7.106, 22.087], [2.974, 10.11, 19.224], [4.682, 1.858, 22.366], [7.346, 0.105, 23.473], [0.801, 1.857, 23.855], [9.934, 1.857, 22.379], [2.096, 3.604, 23.477], [3.902, 3.496, 19.57], [5.982, 2.645, 16.194], [8.815, 7.109, 22.082], [6.046, 5.357, 23.844], [2.096, 7.106, 23.477], [6.092, 7.104, 21.885], [0.845, 7.109, 21.893], [5.688, 3.844, 18.608], [3.566, 0.109, 22.08], [7.697, 6.691, 19.032], [7.646, 6.214, 13.716], [2.1, 0.106, 23.478], [1.208, 3.787, 16.772], [3.598, 8.87, 17.885], [3.554, 2.451, 17.737], [5.072, 7.391, 17.928], [4.64, 5.413, 20.254], [0.798, 5.36, 23.845], [10.371, 6.007, 17.596], [8.488, 5.359, 23.896], [4.679, 5.356, 22.369], [2.084, 5.607, 17.316], [6.05, 1.859, 23.84], [5.281, 10.056, 17.707], [2.139, 4.663, 19.139], [7.225, 3.038, 17.881], [7.386, 1.366, 19.081], [8.818, 0.106, 22.087], [0.844, 0.105, 21.897], [6.093, 0.105, 21.887], [5.776, 0.097, 19.595], [9.93, 5.359, 22.372], [7.757, 4.428, 16.444], [9.417, 6.416, 14.074], [3.23, 7.298, 13.946], [6.023, 0.358, 11.941], [8.196, 0.133, 16.888], [9.296, 3.427, 18.373], [7.313, 3.53, 14.279], [10.086, 5.372, 20.257], [7.568, 8.655, 12.869], [10.06, 1.659, 20.24], [8.772, 0.35, 11.466], [7.912, 0.736, 14.121], [4.372, 3.317, 16.466], [9.55, 8.544, 17.748], [9.111, 0.619, 15.49], [9.473, 7.692, 15.228], [1.688, 1.422, 16.379], [7.072, 8.418, 16.949], [7.558, 10.364, 12.618], [2.488, 9.458, 16.282], [9.67, 4.773, 14.562], [1.609, 6.791, 15.563]]}, "structure_after_r2SCAN": {"cell_angstrom": [10.5, 10.5, 29.0], "elements": "O O O O Si O Si O O O O O Si O O Si Si Si O Si Si O O O Si O Si O O Si O O O Si O O O O O Si Si O O Si O O O O O Si Si O O O O O O Si Si O Si O O O Si Si O O Si O O Si O O Hf Hf O O O O O O O O O Hf Hf O Hf O Hf Hf Hf Hf O O Hf O Hf O O O O O O O O Hf Hf O Hf Hf Hf O O O Hf O O O O O O Hf O Hf O O O O O O Hf Hf O O O Hf O O O O Hf Hf O Ge Pm O O O Pm O O O O O Ge O Ge O Pm Pm Ge O O O", "tags": "1011000011011110101110010000111011011111000100010111010000001110010100101121121211222112121112222122121112122222112222212112111112122121111222121111111111111111111111", "positions_angstrom": [[3.291, 8.25, 9.931], [8.443, 6.073, 7.641], [6.164, 4.578, 11.412], [5.252, 6.86, 12.509], [9.724, 2.888, 8.123], [2.887, 0.908, 7.827], [4.263, 3.494, 6.795], [10.034, 6.24, 5.631], [0.849, 9.214, 9.926], [0.186, 1.929, 11.713], [4.219, 4.968, 6.128], [9.205, 6.106, 10.361], [3.276, 1.886, 9.093], [5.656, 6.87, 9.879], [1.236, 6.786, 10.536], [7.697, 0.242, 5.652], [3.423, 3.615, 13.644], [8.454, 5.959, 6.008], [6.365, 2.18, 9.978], [1.408, 2.966, 11.383], [5.287, 5.909, 11.181], [3.634, 6.554, 7.99], [2.22, 6.694, 5.825], [8.217, 2.969, 11.568], [1.938, 1.7, 6.741], [7.77, 4.581, 5.418], [6.352, 8.117, 5.912], [4.83, 7.526, 5.768], [7.504, 4.365, 9.282], [5.772, 0.698, 10.293], [0.655, 4.399, 11.321], [3.028, 2.708, 6.039], [8.9, 8.831, 8.857], [8.77, 5.338, 9.016], [8.655, 2.882, 6.935], [9.304, 1.923, 9.392], [5.594, 7.901, 14.829], [3.006, 5.161, 13.669], [2.069, 2.45, 9.999], [9.255, 1.765, 11.011], [7.491, 9.409, 8.295], [9.236, 10.458, 5.209], [0.541, 7.594, 7.726], [1.89, 8.259, 10.79], [6.641, 9.567, 5.18], [3.904, 3.24, 8.387], [10.012, 4.357, 8.757], [6.549, 10.026, 9.492], [6.643, 8.289, 7.495], [4.03, 6.894, 9.49], [7.029, 3.512, 10.552], [1.558, 7.533, 18.02], [7.672, 0.173, 7.286], [2.186, 8.498, 12.333], [0.144, 10.117, 7.494], [0.609, 8.67, 5.325], [5.844, 3.1, 6.624], [0.024, 8.908, 8.574], [0.727, 7.261, 6.126], [7.322, 1.73, 5.1], [0.098, 5.91, 11.233], [2.54, 2.851, 12.504], [3.764, 5.679, 10.618], [1.306, 0.767, 5.568], [0.179, 10.134, 5.863], [6.409, 7.457, 13.525], [0.671, 2.4, 7.541], [10.253, 6.567, 12.668], [3.73, 6.478, 6.392], [7.495, 7.1, 5.366], [4.217, 0.909, 9.968], [7.357, 3.101, 6.006], [1.628, 2.201, 19.835], [6.976, 9.281, 19.23], [6.833, 7.008, 23.389], [-0.018, 3.522, 19.682], [4.481, 8.644, 20.118], [7.981, 1.759, 23.817], [3.033, 2.727, 15.018], [8.307, 3.51, 22.004], [9.267, 2.233, 15.664], [9.585, 8.94, 20.104], [2.731, 5.255, 23.815], [0.333, 3.506, 21.811], [0.294, 8.758, 23.77], [0.973, 0.365, 19.884], [8.582, 10.444, 18.875], [7.982, 8.757, 23.817], [5.372, 6.843, 19.668], [5.582, 3.511, 21.805], [0.292, 8.357, 16.391], [9.437, 4.257, 16.522], [9.192, 7.051, 19.184], [6.834, 3.509, 23.391], [2.737, 8.762, 23.814], [5.541, 8.76, 23.758], [4.173, 8.761, 22.284], [0.058, 0.331, 18.065], [9.425, 8.759, 22.295], [2.736, 1.759, 23.813], [5.02, 3.47, 13.538], [3.052, 3.509, 21.996], [4.298, 1.706, 20.189], [3.536, 4.887, 16.684], [-0.215, 10.195, 15.332], [3.057, 7.009, 22.004], [2.613, 10.136, 19.178], [4.172, 1.761, 22.284], [6.836, 0.008, 23.39], [0.292, 1.76, 23.772], [9.424, 1.76, 22.296], [1.586, 3.507, 23.394], [3.451, 3.406, 19.49], [5.651, 2.508, 16.153], [8.306, 7.012, 21.999], [5.536, 5.26, 23.761], [1.586, 7.009, 23.395], [5.583, 7.007, 21.803], [0.335, 7.012, 21.81], [5.252, 3.731, 18.513], [3.056, 0.012, 21.997], [7.266, 6.668, 18.908], [7.429, 6.184, 13.643], [1.591, 0.008, 23.396], [0.873, 3.742, 16.665], [3.21, 8.827, 17.893], [3.143, 2.318, 17.663], [4.681, 7.324, 17.843], [4.18, 5.323, 20.161], [0.289, 5.263, 23.762], [10.019, 5.94, 17.52], [7.979, 5.262, 23.814], [4.17, 5.258, 22.286], [1.724, 5.555, 17.249], [5.54, 1.762, 23.758], [4.921, 9.971, 17.65], [1.69, 4.584, 19.076], [6.831, 2.963, 17.832], [6.956, 1.31, 19.026], [8.309, 0.009, 22.005], [0.335, 0.008, 21.815], [5.584, 0.008, 21.804], [5.349, 0.038, 19.552], [9.42, 5.262, 22.29], [7.402, 4.337, 16.364], [9.188, 6.336, 14.02], [3.059, 7.282, 14.022], [5.91, 0.394, 11.892], [7.801, 0.086, 16.826], [8.92, 3.34, 18.297], [7.054, 3.434, 14.31], [9.594, 5.283, 20.172], [7.319, 8.642, 12.849], [9.602, 1.543, 20.151], [8.663, 0.319, 11.454], [7.674, 0.774, 14.062], [4.044, 3.209, 16.45], [9.128, 8.474, 17.66], [8.79, 0.57, 15.482], [9.257, 7.63, 15.141], [1.318, 1.39, 16.351], [6.632, 8.42, 17.006], [7.412, 10.348, 12.579], [2.14, 9.492, 16.299], [9.346, 4.677, 14.505], [1.404, 6.828, 15.544]]}, "notes_on_the_results": {"known_limit": "Where our DFT code holds a lanthanide's 4f shell in the core, it uses pslibrary's PAW files with an added f projector. That projector was set by agreement with VASP, so a repeat in VASP isn't wholly independent. "}, "run_times": ["melt and quench of 2 cells with the learned potential PET-MAD, 64 runs (166 atoms): 2,229 to 7,440 s each on 4 vCPUs (AMD EPYC, Intel Xeon).", "r²SCAN relaxation in our DFT code, 127 runs (166 atoms): 146 to 2,264 s each on 16 vCPUs (AMD EPYC, Intel Xeon).", "HSE06 single point in our DFT code, 4 runs (166 atoms): 524 to 1,050 s each on 16 vCPUs (AMD EPYC, Intel Xeon)."]}